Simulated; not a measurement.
{"formula": "Ag3CuF6", "space_group": "R-3", "property": "magnetic ground state among collinear orders", "method": {"name": "r²SCAN", "program": "dft", "known_error": "On insulators without a U in our tests, it told rightly whether a magnet has a net moment or is an antiferromagnet in 124 of 135, missed measured ordered moments by 0.4 μB on average, and gave an order to 9 of 22 that really have none. Its competing phases and elements may have used any of our builds. Put on one zero, their energies agreed within 0.13 meV per atom in nine of ten, but about one magnetic run in fifty ended in another state."}, "notes": ["The moments are spins alone, and a site's is that within a sphere whose radius is about 0.4 of its atom's shortest bond.", "A label such as Cu1 counts that element's sites, in the structure's order."], "caution": "Some of these results are doubtful; see the notes after them.", "structure": {"cell": {"a": 9.655, "c": 10.754}, "sites": [["Ag", "18f", 0.0393, 0.2802, 0.2024], ["Cu", "3a", 0, 0, 0], ["Cu", "3b", 0, 0, 0.5], ["F", "18f", 0.0162, 0.1736, 0.4007], ["F", "18f", 0.0226, 0.1729, 0.8962]], "relaxed_in": "r²SCAN", "starting_structure": "a calculated one from the Alexandria database"}, "values": {"magnetic_order": "antiferromagnetic", "kind_of_order_is_decided_in_this_method": true, "net_moment_μB_per_formula_unit": 0.0, "site_moments_μB": {"Ag": [0.06, -0.06, 0.0], "Cu1": [1.05, -1.05], "Cu2": [1.06, -1.06], "F1": [0.1, -0.1], "F2": [0.1, -0.1]}, "list_of_orders": [{"order": "the ground state's order (spins opposed in half of the Cu1–Cu2 pairs at 5.38 Å, half at 5.86 Å and all of the Cu1–Cu1 pairs at 6.63 Å)", "energy_meV_per_magnetic_atom": -8.8}, {"order": "spins opposed in half of the Cu1–Cu2 pairs at 5.38 Å, half at 5.86 Å and none of the Cu1–Cu1 pairs at 6.63 Å", "energy_meV_per_magnetic_atom": -6.7}, {"order": "spins opposed in none of the Cu1–Cu2 pairs at 5.38 Å, 2/3 at 5.86 Å and 2/3 of the Cu1–Cu1 pairs at 6.63 Å", "energy_meV_per_magnetic_atom": -6.4}, {"order": "spins opposed in all of the Cu1–Cu2 pairs at 5.38 Å, 1/3 at 5.86 Å and 2/3 of the Cu1–Cu1 pairs at 6.63 Å", "energy_meV_per_magnetic_atom": -6.0}, {"order": "parallel spins", "energy_meV_per_magnetic_atom": 0}]}, "ground_state": {"method": "r²SCAN", "program": "dft", "energy_above_hull_meV_per_atom": 25}, "notes_on_the_results": {"notes": ["By their coarse meshes of k-points, the list's energies can be several meV off.", "In a separate calculation of its elastic constants at 0 K, a strain lowered the structure's energy, so it came out mechanically unstable. These values are for it undistorted.", "The crystal lies 25 meV per atom above another structure of this formula, one from OQMD in space group P2_1/c.", "Spins are opposed in half of the Cu1–Cu2 pairs at 5.38 Å and in half at 5.86 Å. The spins form (001) layers 1.8 Å apart, two up and two down.", "This is the lowest state found from eight collinear starts. The list's distances and energies, per Cu, are from rougher runs with fewer k-points, on the structure relaxed from parallel spins. With the full k-points, and relaxed only where that promised a gain, this state lies 8.8 meV per Cu below parallel spins. Relaxing this order promised next to no gain, so its structure is the one to which the parallel start relaxed. The list leaves out further states, from −3.5 up.", "Without a U, the gap in r²SCAN of a compound with moments on an open d shell can be several times too narrow."]}}